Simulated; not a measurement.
{"formula": "NbNi4Pd", "space_group": "F-43m", "property": "plasma frequency and Fermi velocity", "method": {"name": "r²SCAN", "program": "The DFT code and BoltzTraP2 26.3.1", "known_error": "In our tests on 28 metals, its plasma frequencies missed the measured ones by 13% in the median and were mostly too high, most of all in the magnets Fe and FeSn, at 1.7 and 2.6 times the measured."}, "notes": ["BoltzTraP2 interpolated the bands from 104 irreducible k-points. The sums over the Fermi surface are at 300 K, without spin–orbit coupling. The plasma frequency is Drude's, unscreened. All electrons are taken to have one mean free path λ, which isn't calculated. Correlations that make electrons heavier are left out.", "These are the figures of the magnetic order that is given, and can change much with that order."], "caution": "The crystal's structure or ground state is in some doubt; see the notes after the results.", "structure": {"cell": {"a": 6.629}, "sites": [["Nb", "4a", 0, 0, 0], ["Ni", "16e", 0.6247, 0.6247, 0.6247], ["Pd", "4c", 0.25, 0.25, 0.25]], "relaxed_in": "r²SCAN", "starting_structure": "a calculated one from the Alexandria database"}, "values": {"plasma_frequency_eV": 3.23, "rms_fermi_velocity_1e5_m_per_s": 3.07, "resistivity_times_mean_free_path_1e-16_ohm_m2": 15.4, "spin_polarisation_of_current_percent": -40}, "ground_state": {"method": "r²SCAN", "program": "dft", "energy_above_hull_meV_per_atom": 0, "magnetic_order": "ferromagnetic", "kind_of_order_is_decided_in_this_method": false}, "notes_on_the_results": {"notes": ["The mean plasma frequency is 1.77 eV for the majority spin and 2.70 eV for the minority spin, which add in squares. In these sums the two spins have 0.22 and 0.29 states per eV and atom, with root-mean-square velocities of 2.57 and 3.39 × 10⁵ m/s. With one relaxation time, the current's spin polarisation is 40%, in favour of the minority spin.", "The remaining notes are on the crystal's structure and ground state.", "The magnetic order is undecided, since the lowest states are too close to rank with confidence. DFT often gives a metal weak moments that the real one lacks, so this one's may not be real."]}, "run_times": {"this_property": ["r²SCAN single point with band energies, 2 runs (6 atoms, 11×11×11 k-mesh, spin-polarised): 23 s (bands at 45 k-points) and 29 s (bands at 104 k-points) on 4 vCPUs (AMD EPYC).", "r²SCAN single point with band energies (6 atoms, 11×11×11 k-mesh, bands at 320 k-points, spin-polarised): 22 s on 16 vCPUs (AMD EPYC).", "BoltzTraP2, band interpolation and Boltzmann transport, 2 runs (6 atoms): 6 s (12 bands, 45 irreducible k-points) and 7 s (13 bands, 104 irreducible k-points) on 4 vCPUs (AMD EPYC).", "Together these used 10 vCPU-minutes."]}}